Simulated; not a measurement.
{"formula": "MgHgCd2S4", "space_group": "I-42m", "property": "point defect", "of": {"defect": "Ni on Mg's site"}, "method": {"name": "HSE06 supercell at one k-point, with the atoms held where r²SCAN+rVV10 left them after a search in PBEsol, and corrected for its size", "program": "VASP 6.6.1, with our DFT code for the band gap and the permittivities, and pydefect 0.10.1 for the correction", "known_error": "Twelve levels of V to Ni in five semiconductors, none an oxide or halide, lay 0.2 eV too near the valence band on average and up to 0.75."}, "notes": ["Charges from +4 to −2 were calculated, in a supercell of 48 atoms whose images lie 10.9 Å apart. There, at one mean-value k-point, away from Γ, VASP relaxed 29 defect structures with PBEsol, and then, with r²SCAN+rVV10, the best at each charge that the defect held. A relaxation stops, often at its first step in the second functional, once it is predicted to gain under 4 meV more in the first or 8 meV in the second, and that gain is counted. One that runs out of steps may have up to 50 meV left. The size correction (after Kumagai and Oba) uses a static permittivity of 9.7 to 10.7 by axis.", "VASP then ran HSE06 on four of the defect's structures and on the perfect cell, with the atoms held. Those are the states that were stable in r²SCAN or might become so, and the hybrid hasn't tested any other charge. The valence-band top is the perfect cell's highest level, moved by r²SCAN's step from its k-point to the true top, and the gap of 2.2 eV is HSE06's by our DFT code. These values leave out spin–orbit coupling, which hardly changes the ground state's gap.", "Where Ni has a partly filled d or f shell, its levels are less sure, since its structures and spins are r²SCAN's, and a hybrid too can misplace such a shell.", "An electron that might trap itself beside it wasn't sought. Only the nearest neighbours are listed, so longer bonds may be left out.", "The remaining notes are on the crystal's structure and ground state.", "The gap in r²SCAN+rVV10 is typically 20 to 30% too narrow, by our tests."], "values": {"host_band_gap_eV": 2.21, "stable_charges": [1, 0], "transition_levels": [{"charges": "+1/0", "above_valence_band_eV": 0.16, "below_conduction_band_eV": 2.06}]}, "structure": {"cell": {"a": 5.8, "c": 11.644}, "sites": [["Mg", "2a", 0, 0, 0], ["Hg", "2b", 0, 0, 0.5], ["Cd", "4d", 0, 0.5, 0.25], ["S", "8i", 0.2409, 0.2409, 0.1227]], "relaxed_in": "r²SCAN+rVV10", "starting_structure": "a calculated one from the Alexandria database"}, "ground_state": {"method": "r²SCAN+rVV10", "program": "our DFT code", "energy_above_hull_meV_per_atom": 29, "magnetic_order": "none"}, "notes_on_the_results": {"notes": ["As the Fermi level rises through the gap, the defect's charge goes from +1 to 0. (+1/0) lies 0.16 eV above the valence-band top and 2.06 eV below the conduction-band bottom. No negative state was found to be stable in the gap (though the crossing (0/−1) lies only 0.14 eV inside the conduction band).", "Counting from the valence-band top, the study from r²SCAN+rVV10's energies, in the same gap, has (+1/0) at 0.63 eV; (0/−1) at 2.16 eV.", "At a charge of 0, with two unpaired electrons and 87% of the atoms' spin on one Ni, it has 4 S at 2.28 Å, where Mg had 4 S at 2.44 Å. At a charge of +1, with three unpaired electrons and 66% of the atoms' spin on one Ni, it has 4 S at 2.24 Å, where Mg had 4 S at 2.44 Å."]}, "run_times": {"this_property": ["Our DFT code, r²SCAN single point, 2 runs (8 atoms): 6 s (75 k-points) and 14 s (200 k-points) on 4 vCPUs (Intel Xeon 6975P-C).", "Our DFT code, r²SCAN single point with band energies, 3 runs (8 atoms): from 8 s (75 k-points, bands at 3 k-points) to 12 s (75 k-points, bands at 49 k-points) on 4 vCPUs, summing to 30 s.", "Our DFT code, HSE06 single point (8 atoms, 75 k-points): 26 s on 16 vCPUs (AMD EPYC).", "Our DFT code, r²SCAN DFPT Γ-point phonons, permittivity and Born charges with their ground state (8 atoms, 75 k-points, further k-points of its own for the field's response): 33 s on 16 vCPUs (AMD EPYC).", "pydefect, finite-size charge corrections, 35 runs: 2 to 3 s each on 4 vCPUs, summing to 95 s.", "Its runs, timed or not, include those on the perfect crystal, and the semilocal search for the defect's structures."]}}